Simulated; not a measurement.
{"formula": "Ta3CoN", "space_group": "P-1", "property": "Bader charges", "method": {"name": "r²SCAN, with Bader's analysis of the density", "program": "our DFT code", "known_error": "In our tests on over 100 crystals, our DFT code's and VASP's mean charges of an element differed by 0.01 e in the median, and by about 0.3 e at most, in perchlorates, where our DFT code's match a calculation with all the electrons."}, "notes": ["Sites are numbered by element in the order of the structure's list, and are given only where an element's atoms differ by 0.05 e or more.", "A Bader charge is not an oxidation state: in a salt it's usually smaller, and in an alloy it also counts how the atoms share the space.", "Our own script averages the atoms' charges, and gives any maximum of the density on a bond between two like atoms of a non-metal or metalloid to those atoms.", "Electrons between the atoms, as in an electride, count as an atom's unless the density has a maximum there.", "The values leave out spin–orbit coupling.", "The remaining notes are on the crystal's structure and ground state.", "r²SCAN can give a metal moments that are too large, or that the real one lacks, and can choose the wrong order."], "structure": {"cell": {"a": 5.463, "b": 6.321, "c": 8.795, "alpha": 69.26, "beta": 84.24, "gamma": 73.27}, "sites": [["Ta", "2i", 0.103, 0.0992, 0.751], ["Ta", "2i", 0.1449, 0.5882, 0.7493], ["Ta", "2i", 0.2678, 0.1612, 0.0497], ["Ta", "2i", 0.2701, 0.9583, 0.4512], ["Ta", "2i", 0.2806, 0.461, 0.4357], ["Ta", "2i", 0.286, 0.64, 0.0638], ["Co", "2i", 0.4929, 0.7898, 0.7459], ["Co", "2i", 0.4942, 0.2178, 0.7514], ["N", "1a", 0, 0, 0], ["N", "1c", 0, 0.5, 0], ["N", "2i", 0.0003, 0.2586, 0.4972]], "relaxed_in": "r²SCAN", "starting_structure": "a calculated one from the Alexandria database"}, "values": {"mean_charges_e": {"Ta": 1.11, "Co": -1.47, "N": -1.87}, "charges_of_unlike_sites_e": {"Ta1": 1.09, "Ta2": 1.12, "Ta3": 1.2, "Ta4": 1.16, "Ta5": 1.09, "Ta6": 1.02}, "mean_basin_volumes_Å3": {"Ta": 14.2, "Co": 15.3, "N": 10.1}}, "ground_state": {"method": "r²SCAN", "program": "our DFT code", "energy_above_hull_meV_per_atom": 57, "magnetic_order": "antiferromagnetic"}, "notes_on_the_results": {"notes": ["The remaining notes are on the crystal's structure and ground state.", "The crystal's relaxation began in space group Cmcm with 10 atoms in the primitive cell, and didn't keep that symmetry."]}, "run_times": {"this_property": ["Our DFT code, r²SCAN single point with Bader charges (40 atoms, 192 k-points, spin-polarised): 10 min on 16 vCPUs (AMD EPYC)."]}}